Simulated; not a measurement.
{"formula": "C16H12FIO2S", "space_group": "P-1", "property": "effective masses", "method": {"name": "r²SCAN+rVV10 without spin–orbit coupling or phonons, as the bare bands' conductivity masses, averaged over each edge's carriers at 300 K", "program": "The DFT code and BoltzTraP2 26.3.1"}, "notes": ["A carrier's mass is the harmonic mean over directions.", "The distance to the next band is the least at one k-point, among the states within 0.1 eV of the edge.", "A density-of-states mass gives the effective density of states at 300 K, and can lie under the conductivity mass where a band isn't parabolic.", "Values are capped at 50 mₑ. A heavier mass is only rough, and the interpolation's noise can make it far too light.", "Coordinates of k are in the reciprocal axes of the conventional cell.", "The remaining notes are on the crystal's structure and ground state.", "In a crystal of molecules, the gap in r²SCAN+rVV10 was typically 35 to 45% narrower than by G₀W₀ in our tests."], "structure": {"cell": {"a": 8.855, "b": 9.167, "c": 10.116, "alpha": 70.74, "beta": 79.7, "gamma": 70.01}, "sites": [["C", "2i", 0.0319, 0.0504, 0.1813], ["C", "2i", 0.0882, 0.1836, 0.3506], ["C", "2i", 0.1017, 0.0588, 0.2994], ["C", "2i", 0.1105, 0.4813, 0.2034], ["C", "2i", 0.1483, 0.5742, 0.269], ["C", "2i", 0.1781, 0.4714, 0.0701], ["C", "2i", 0.1878, 0.1185, 0.4673], ["C", "2i", 0.2225, 0.1807, 0.5633], ["C", "2i", 0.258, 0.658, 0.2005], ["C", "2i", 0.2569, 0.954, 0.4763], ["C", "2i", 0.2854, 0.5574, 0.0001], ["C", "2i", 0.3222, 0.6489, 0.0674], ["C", "2i", 0.327, 0.0703, 0.6632], ["C", "2i", 0.3642, 0.8429, 0.5739], ["C", "2i", 0.3978, 0.9067, 0.669], ["C", "2i", 0.4402, 0.6698, 0.575], ["H", "2i", 0.0205, 0.0492, 0.7848], ["H", "2i", 0.0613, 0.836, 0.8597], ["H", "2i", 0.095, 0.5799, 0.373], ["H", "2i", 0.1248, 0.0297, 0.0963], ["H", "2i", 0.1473, 0.398, 0.0204], ["H", "2i", 0.1711, 0.3071, 0.5604], ["H", "2i", 0.2928, 0.7292, 0.2494], ["H", "2i", 0.3383, 0.5546, 0.8955], ["H", "2i", 0.3506, 0.6148, 0.5696], ["H", "2i", 0.4808, 0.827, 0.7482], ["H", "2i", 0.5052, 0.5996, 0.6689], ["H", "2i", 0.4728, 0.3395, 0.5158], ["O", "2i", 0.1118, 0.5584, 0.5874], ["O", "2i", 0.2046, 0.9184, 0.3742], ["S", "2i", 0.0395, 0.6182, 0.7123], ["I", "2i", 0.3814, 0.1503, 0.817], ["F", "2i", 0.4254, 0.7341, -0.0001]], "relaxed_in": "r²SCAN+rVV10", "starting_structure": "a measured one from the Crystallography Open Database"}, "values": {"electron_mass_mₑ": 9.9, "electron_masses_by_direction_mₑ": {"at 21° from a": 5.3, "at 23° from [01−1]": 16, "at 9° from [1−1−1]": 20}, "electron_density_of_states_mass_mₑ": 7.8, "effective_density_of_conduction_states_at_300_K_per_cm3": 5.5e+20, "conduction_bottom_at": "zone-boundary point k = (0, 0.5, 0)", "distance_to_the_next_conduction_band_eV": 0.01, "hole_mass_mₑ": 3.1, "hole_masses_by_direction_mₑ": {"at 15° from a": 1.7, "at 20° from [10−1]": 2.8, "normal to the ac plane": "over 50"}, "hole_density_of_states_mass_mₑ": 4.5, "effective_density_of_valence_states_at_300_K_per_cm3": 2.4e+20, "valence_top_at": "Γ", "distance_to_the_next_valence_band_eV": 0.08}, "ground_state": {"method": "r²SCAN+rVV10", "program": "dft", "energy_above_hull_meV_per_atom": 249, "magnetic_order": "none"}, "notes_on_the_results": {"notes": ["The valence band comes within 0.02 eV of its top at the zone-boundary point k = (0, 0.5, 0) too.", "Holes, whose edge lies at Γ: 1.67 mₑ at 15° from a, 2.80 at 20° from [10−1] and 520 normal to the ac plane, with a harmonic mean of 3.13. Their band comes within 0.02 eV of that edge at the zone-boundary point k = (0, 0.5, 0), where the gap counts as direct. Their density-of-states mass, with all bands and valleys, is 4.52 mₑ. At the edge's own wavevector, the next band lies 0.30 eV lower. Among the states within 0.1 eV of the edge, that vertical distance falls to about 0.08 eV."], "on_the_method": {"known_error": "We have no test on crystals of molecules or on bands as narrow as its electrons' and holes', whose masses depend strongly on the functional, and whose real carriers often hop as small polarons."}}, "run_times": {"this_property": ["r²SCAN+rVV10 single point with band energies, 5 runs (66 atoms, 18 k-points): from 15 s (bands at 46 k-points) to 2.9 min (bands at 320 k-points) on 16 vCPUs, summing to 7.4 min.", "BoltzTraP2, band interpolation and Boltzmann transport (66 atoms, 12 bands, 346 irreducible k-points): 6 s on 4 vCPUs (AMD EPYC).", "Together these used 2.0 vCPU-hours."]}}